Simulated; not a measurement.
{"formula": "CaNbO2N", "space_group": "Pmc2_1", "property": "Pockels effect", "method": {"name": "r²SCAN perturbation theory for χ⁽²⁾, the Raman tensors, the Born charges and the vibrations at Γ, in a clamped cell at 0 K and at low optical frequency", "program": "The DFT code, with our own scripts for combining those by Veithen, Gonze and Ghosez's formula", "known_error": "In our tests on ten bulk crystals with gaps over 1.5 eV in r²SCAN, a main entry was typically 16% from the measured one and 0.6 to 1.3 times it, but three or four times off against films of AlN and GaN, and other entries were rougher."}, "notes": ["r is in Voigt's notation, with x, y and z along a, b and c. Symmetry gives the entries that aren't listed, and all change sign in the inverted crystal.", "Each largest value is over all polarisations of the light and directions of the field. The field's sense, which isn't given, is the one that makes r positive, and its parts' signs follow that.", "A field E changes the refractive index n by −n³rE/2.", "The remaining notes are on the crystal's structure and ground state.", "The gap in r²SCAN is typically 20 to 30% too narrow, by our tests."], "structure": {"cell": {"a": 7.794, "b": 5.575, "c": 5.719}, "sites": [["Ca", "2a", 0, 0.2376, 0], ["Ca", "2b", 0.5, 0.2525, 0.0872], ["Nb", "4c", 0.2547, 0.2632, 0.5567], ["O", "2a", 0, 0.3345, 0.5433], ["O", "2b", 0.5, 0.1537, 0.4954], ["O", "4c", 0.2035, 0.039, 0.222], ["N", "4c", 0.2965, 0.4602, 0.8126]], "relaxed_in": "r²SCAN", "starting_structure": "a calculated one from the Open Quantum Materials Database"}, "values": {"largest_r_pm_per_V": 35.3, "largest_n3r_pm_per_V": 648, "largest_n3r_over_the_permittivity_along_the_field_pm_per_V": 17.1, "of_the_largest_r": {"light_polarised": "along c", "field": "along c", "electrons_part_pm_per_V": 4.43, "ions_part_pm_per_V": 30.8, "clamped_permittivity_along_the_field": 37.9, "vibrations_that_give_most": [{"frequency_cm-1": 262, "part_pm_per_V": 8.46, "kinetic_energy": "55% on O, 29% on Nb and 15% on N"}, {"frequency_cm-1": 103, "part_pm_per_V": 7.72, "kinetic_energy": "65% on Ca, 17% on O and 15% on Nb"}, {"frequency_cm-1": 321, "part_pm_per_V": 5.87, "kinetic_energy": "31% on O, 28% on N, 21% on Nb and 20% on Ca"}]}, "r_pm_per_V": {"r33": 35.3, "r51": 13.6, "r42": 12.5, "r23": 11.2, "r13": 10.7}, "electrons_parts_pm_per_V": {"r33": 4.43, "r51": 0.91, "r42": 1.3, "r23": 1.45, "r13": 1.17}, "ions_parts_pm_per_V": {"r33": 30.8, "r51": 12.7, "r42": 11.2, "r23": 9.76, "r13": 9.57}, "refractive_indices_for_light_polarised": {"along a": 2.328, "along b": 2.498, "along c": 2.64}}, "ground_state": {"method": "r²SCAN", "program": "dft", "energy_above_hull_meV_per_atom": 2, "magnetic_order": "none"}, "notes_on_the_results": {"notes": ["The electrons' response keeps r²SCAN's own gap, which is about 2.1 eV on its k-mesh, though a mesh can miss the band edges. The cell is clamped, as above its acoustic resonances, so the part that a piezoelectric strain adds is left out.", "The product n³r is largest for about the same light and field as r.", "The ratio of n³r to the clamped permittivity along the field is largest for about the same light and field as r."]}, "run_times": {"this_property": ["r²SCAN DFPT Raman tensors and χ⁽²⁾ with their ground state (20 atoms, 48 k-points, 180-point k-mesh for the density and further k-points of its own for the field's response): 4.4 min on 16 vCPUs (Intel Xeon).", "r²SCAN DFPT Γ-point phonons, permittivity and Born charges with their ground state (20 atoms, 72 k-points, further k-points of its own for the field's response): 54 s on 16 vCPUs (AMD EPYC).", "Together these used 85 vCPU-minutes."]}}